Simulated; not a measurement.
{"formula": "ThNi2H2", "space_group": "P6/mmm", "property": "phonon-limited electrical resistivity", "method": {"name": "Harmonic phonons and their coupling to the electrons by linear response in r²SCAN, without spin–orbit coupling, and then the Boltzmann equation, whose result our own script scales to the converged plasma energy", "program": "dft", "known_error": "In our tests it gave 0.35 to 1.6 times the measured resistivities of 37 compounds, and typically 0.85 times."}, "notes": ["The mesh of phonons stands for a supercell 13 Å wide. The electrons' smearing of 0.4 eV, with which the phonons were calculated, can hide a weak charge-density wave. For the sums over the Fermi surface, the phonons and their coupling were interpolated onto a much denser mesh.", "The resistivity that is given without an axis is the inverse of the conductivity's mean over directions, the mean free path is a mean too, and the plasma energy a root mean square.", "Spin fluctuations are left out, and if they are strong here they would add to the resistivity. Spin–orbit coupling is left out, which may matter with Th.", "In our tests on 20 superconductors, λ in r²SCAN was typically 1.5 times the value inferred from experiment."], "caution": "Some of these results are doubtful; see the notes after them.", "values": {"resistivity_300K_microohm_cm": 18, "resistivity_by_axis_300K_microohm_cm": {"a": 22, "c": 12}, "resistivity_rise_300K_percent_per_K": 0.42, "resistivity_77K_microohm_cm": 3.0, "resistivity_of_8nm_wire_along_best_of_three_axes_300K_microohm_cm": 18, "current_weighted_mean_free_path_300K_nm": 6.2, "drude_lifetime_300K_fs": 9.8, "electronic_thermal_conductivity_by_wiedemann_franz_300K_W_per_m_K": 41, "plasma_energy_eV": 5.3, "plasma_energy_by_axis_eV": {"a": 4.7, "c": 6.3}, "root_mean_square_fermi_speed_1e6_m_per_s": 0.53, "states_of_both_spins_at_fermi_level_per_eV_per_atom": 0.44, "electron_phonon_coupling_lambda": 0.52, "transport_electron_phonon_coupling": 0.52, "phonon_energy_below_which_half_of_the_transport_coupling_lies_meV": 13, "phonon_energy_below_which_half_of_the_resistivity_at_77K_lies_meV": 10}, "structure": {"cell": {"a": 4.325, "c": 3.486}, "sites": [["Th", "1a", 0, 0, 0], ["Ni", "2d", "1/3", "2/3", 0.5], ["H", "2c", "1/3", "2/3", 0]], "relaxed_in": "r²SCAN", "starting_structure": "a calculated one from the Materials Project"}, "ground_state": {"method": "r²SCAN", "program": "dft", "energy_above_hull_meV_per_atom": 78, "magnetic_order": "none"}, "notes_on_the_results": {"notes": ["The density of states is averaged over much less than 0.1 eV, and a mean over that range differs from it.", "In μΩ cm, the resistivity is 1207 times the transport coupling, λ_tr, over the square of the plasma energy in eV, times 0.81 for how fully 300 K excites the phonons, and times 0.98 for the rest: the current favours the states that scatter least, and the bands change within kT of the Fermi level. The rise with temperature and the value at 77 K are by Ziman's formula, which at 77 K lay 10 to 80% above the full Boltzmann equation in our tests.", "The wire is a square one along c, the best of three directions at right angles, whose walls scatter every electron diffusely. Wires in other directions may differ: in our two tests on cubic metals, they gave up to 7% more in NiAl, and about twice as much in ReO₃.", "The mean free path isn't scaled to the converged plasma energy, and its convergence with the mesh for the Fermi surface wasn't checked. With an eighth of the points on the mesh for the Fermi surface, the resistivity comes out within 1%, and the wire's differs by under 1%. The full mesh's density of states is within 3% of the converged one. The phonons' own mesh wasn't refined. At q = (0.5, 0, 0) and q = (0.5, 0, 0.5) in the reciprocal axes of the cell that is given, where a distortion would double the primitive cell, the phonons are merely interpolated, so an instability there could be missed."]}, "run_times": {"this_property": ["r²SCAN single point, 2 runs (5 atoms): 4 s (189 k-points) and 10 s (2,016 k-points) on 4 vCPUs (Intel Xeon).", "r²SCAN relaxation (5 atoms, 891 k-points, 6 steps): 10 s on 4 vCPUs (Intel Xeon).", "r²SCAN DFPT electron–phonon coupling with its ground state, Boltzmann resistivity and Eliashberg equations (5 atoms, 972 k-points, 36-point q-mesh, 18,432-point fine k- and q-mesh): 26 min on 16 vCPUs (Intel Xeon).", "Together these used 6.8 vCPU-hours."]}}